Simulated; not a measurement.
{"formula": "Pt3Te4", "space_group": "R-3m", "property": "phonon spectrum", "method": {"name": "harmonic phonons by finite displacements in r²SCAN+rVV10", "program": "The DFT code for the forces and phonopy 4.13 for the interpolation, with our own scripts for the force constants and sums", "known_error": "In our tests on crystals that r²SCAN makes metals without moments, the entropy at 298 K was typically 2% from the measured one and at worst 13% too low (13 crystals), the highest optical frequency at Γ, without any longitudinal shift, typically 4% and at worst 14% (14), and the zone's boundary wasn't tested."}, "notes": ["The force constants are from frozen waves at 4 distinct wavevectors, on a superlattice that is at least 7 Å across.", "The electrons are smeared by 0.15 eV, which weakens any anomaly that comes from the Fermi surface.", "The sums over the modes are given whether or not the crystal survives to each temperature, and leave out anharmonicity, thermal expansion and the electrons' part.", "The k-points can move a metal's low modes far: in our tests a denser mesh raised one by half in one metal, and made a large imaginary one real in another.", "An instability that the Fermi surface causes between the calculated wavevectors could be missed, as could a weak one to a uniform strain.", "The Debye temperature is that of a Debye spectrum with the same mean frequency, and can lie far from the usual one, which rests on the sound waves.", "The dispersion's lines are in the reciprocal axes of the conventional cell, and run from Γ up to the wave that doubles the primitive cell. A point with * is interpolated, which is least sure for the lowest branches, and can make a real mode imaginary. On a superlattice under 10 Å across, a low mode with * can be off by half or more, as one was in our test of HfVGe.", "Wavevectors q are in the reciprocal axes of the conventional cell.", "The values leave out spin–orbit coupling."], "caution": "Some of these results are doubtful; see the notes after them.", "values": {"has_imaginary_modes": false, "highest_frequency_cm-1": 181, "optical_frequencies_at_gamma_cm-1": [30, 30, 42, 89, 89, 116, 121, 121, 147, 154, 154, 156, 166, 172, 177, 177, 178, 178], "frequencies_at_zone_boundary_cm-1": {"q = (0, 0, 3/2)": [21, 21, 23, 23, 27, 32, 89, 89, 116, 120, 120, 146, 155, 155, 155, 166, 172, 177, 177, 178, 178], "q = (1/2, 0, 1/2)": [60, 66, 80, 82, 86, 98, 101, 109, 116, 116, 128, 153, 158, 160, 161, 164, 170, 174, 176, 178, 180], "q = (0, 1/2, 1)": [62, 70, 76, 78, 89, 99, 102, 109, 114, 117, 127, 153, 159, 159, 163, 164, 172, 174, 176, 178, 180]}, "dispersion_cm-1": {"(ζ, 0, 0)": {"ζ = 0": [0, 0, 0, 30, 30, 42, 89, 89, 115, 121, 121, 147, 154, 154, 156, 166, 172, 177, 177, 178, 178], "ζ = 3/8*": [58, 60, 69, 71, 89, 94, 94, 111, 113, 119, 133, 150, 153, 155, 162, 171, 172, 173, 176, 176, 179], "ζ = 3/4*": [44, 49, 50, 53, 76, 85, 90, 98, 109, 122, 136, 149, 151, 157, 158, 168, 170, 176, 177, 177, 177], "ζ = 9/8*": [27, 31, 34, 36, 47, 50, 89, 94, 112, 121, 127, 147, 153, 156, 159, 165, 170, 176, 177, 178, 178], "ζ = 3/2": [62, 70, 76, 78, 89, 99, 102, 109, 114, 117, 127, 153, 159, 159, 163, 164, 172, 174, 176, 178, 180]}, "(ζ, ζ, 0)": {"ζ = 0": [0, 0, 0, 30, 30, 42, 89, 89, 115, 121, 121, 147, 154, 154, 156, 166, 172, 177, 177, 178, 178], "ζ = 1/6*": [49, 51, 64, 65, 75, 90, 95, 98, 109, 127, 134, 149, 150, 155, 165, 167, 167, 175, 175, 177, 179], "ζ = 1/4*": [66, 73, 80, 86, 94, 98, 99, 107, 112, 124, 128, 148, 154, 160, 166, 167, 168, 169, 177, 177, 178], "ζ = 1/3*": [75, 81, 83, 84, 101, 106, 106, 115, 115, 120, 121, 142, 153, 166, 166, 167, 170, 172, 173, 177, 177], "ζ = 1/2": [62, 70, 76, 78, 89, 99, 102, 109, 114, 117, 127, 153, 159, 159, 163, 164, 172, 174, 176, 178, 180]}, "(0, 0, ζ)": {"ζ = 0": [0, 0, 0, 30, 30, 42, 89, 89, 115, 121, 121, 147, 154, 154, 156, 166, 172, 177, 177, 178, 178], "ζ = 3/8*": [6, 6, 8, 30, 30, 41, 89, 89, 116, 121, 121, 147, 154, 154, 156, 166, 172, 177, 177, 178, 178], "ζ = 3/4*": [12, 12, 16, 28, 28, 39, 89, 89, 116, 121, 121, 147, 155, 155, 156, 166, 172, 177, 177, 178, 178], "ζ = 9/8*": [17, 17, 23, 26, 26, 35, 89, 89, 116, 120, 120, 147, 155, 155, 155, 166, 172, 177, 177, 178, 178], "ζ = 3/2": [21, 21, 23, 23, 27, 32, 89, 89, 116, 120, 120, 146, 155, 155, 155, 166, 172, 177, 177, 178, 178]}}, "density_of_states": {"bin_width_cm-1": 10, "percent_of_modes": [0, 0, 1, 2, 3, 3, 5, 6, 6, 8, 6, 6, 6, 2, 4, 10, 12, 20, 1]}, "mean_frequency_cm-1": 126, "mean_frequency_by_element_cm-1": {"Pt": 122, "Te": 129}, "debye_temperature_of_the_mean_frequency_K": 242, "widest_gap_cm-1": 0, "zero_point_energy_meV_per_atom": 23.4, "vibrational_free_energy_meV_per_atom": {"50 K": 23, "100 K": 17, "200 K": -7, "298 K": -43, "600 K": -198, "1000 K": -462}, "vibrational_entropy_J_per_K_mol_atoms": {"50 K": 5.3, "100 K": 15.5, "200 K": 30.3, "298 K": 39.8, "600 K": 56.9, "1000 K": 69.6}, "isochoric_heat_capacity_J_per_K_mol_atoms": {"50 K": 10.1, "100 K": 18.8, "200 K": 23.1, "298 K": 24.1, "600 K": 24.7, "1000 K": 24.9}, "isochoric_specific_heat_at_298_K_J_per_g_K": 0.154, "mean_on_site_force_constant_N_per_m": {"Pt": 198, "Te": 137}, "rms_displacement_along_one_axis_at_298_K_Å": {"Pt": 0.075, "Te": 0.081}, "rms_displacement_along_one_axis_at_0_K_Å": {"Pt": 0.03, "Te": 0.035}, "rms_displacement_by_axis_at_298_K_Å": {"Pt": {"c": 0.084, "perpendicular to c": 0.07}, "Te": {"c": 0.087, "perpendicular to c": 0.078}}}, "measured": ["Measured on Pt3Te4 (R-3m): highest zone-centre phonon 187.2 cm⁻¹ (film, Raman)."], "structure": {"cell": {"a": 3.996, "c": 35.966}, "sites": [["Pt", "3a", 0, 0, 0], ["Pt", "6c", 0, 0, 0.1464], ["Te", "6c", 0, 0, 0.2949], ["Te", "6c", 0, 0, 0.4459]], "relaxed_in": "r²SCAN+rVV10", "starting_structure": "a measured one from the Crystallography Open Database"}, "ground_state": {"method": "r²SCAN+rVV10", "program": "dft", "energy_above_hull_meV_per_atom": 0, "magnetic_order": "none"}, "notes_on_the_results": {"notes": ["The zone's boundary is listed only where a wave doubles the cell. The softest mode there has 61% of its kinetic energy on Pt and 39% on Te, and moves the atoms mostly perpendicular to c.", "The spectrum has no gap wider than 6 cm⁻¹.", "The displacements are rough, since they rest on long waves that slide layers, chains or molecules past one another."]}, "run_times": {"this_property": ["r²SCAN+rVV10 single point (7 atoms, 784 k-points): 58 s on 4 vCPUs (Intel Xeon).", "r²SCAN+rVV10 single point, 28 runs: from 35 s (7 atoms, 784 k-points) to 3.5 min (14 atoms, 392 k-points) on 16 vCPUs, summing to 51 min.", "phonopy, phonon spectrum and thermal properties from given force constants (7 atoms): 2 s on 4 vCPUs (AMD EPYC).", "phonopy, phonon density of states from given force constants (7 atoms): 1 s on 4 vCPUs (AMD EPYC).", "phonopy, phonon dispersion from given force constants (7 atoms): 2 s on 4 vCPUs (AMD EPYC).", "Together these used 14 vCPU-hours."]}}